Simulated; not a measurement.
{"formula": "C18H16FNO2S2", "space_group": "P-1", "property": "relaxed structure and formation energy", "method": {"name": "r²SCAN+rVV10", "program": "dft", "known_error": "On molecular and organic crystals with hydrogen in our tests, none with a Hubbard U, it put 14 formation energies 0.1 eV per atom below their measured enthalpies, and made volumes 5% too small, on average. Its competing phases and elements may have used any of our builds. Put on one zero, their energies agreed within 0.13 meV per atom in nine of ten, but about one magnetic run in fifty ended in another state."}, "notes": ["The hull is built from a list of measured and predicted phases of these elements, in the same method. Most of those were relaxed by a learned potential and then loosely by DFT, which in a few left the potential's cell as it was.", "The formation energy leaves out zero-point energy, which matters with so much hydrogen.", "The cohesive energy is relative to free atoms, and not to free molecules.", "An organic compound can lie far above the hull and still keep, since its bonds change only over high barriers.", "The groups are judged by their atoms' distances, and leave out bonds to metals.", "A label such as C1 counts that element's sites, in the structure's order.", "The formation energy is relative to graphite, H₂ molecules, O₂ molecules, N₂ molecules, orthorhombic S₈ and F₂ molecules.", "Our list of phases has no other structure of this formula, so none was compared.", "In a crystal of molecules, the gap in r²SCAN+rVV10 was typically 35 to 45% narrower than by G₀W₀ in our tests."], "structure": {"cell": {"a": 7.928, "b": 10.302, "c": 11.164, "alpha": 110.41, "beta": 103.88, "gamma": 101.14}, "sites": [["C", "2i", 0.0175, 0.3197, 0.083], ["C", "2i", 0.0402, 0.0325, 0.7503], ["C", "2i", 0.064, 0.6758, 0.0411], ["C", "2i", 0.0913, 0.7594, 0.8684], ["C", "2i", 0.1588, 0.0499, 0.3142], ["C", "2i", 0.2119, 0.3934, 0.1575], ["C", "2i", 0.2302, 0.5022, 0.4073], ["C", "2i", 0.2484, 0.7435, 0.1123], ["C", "2i", 0.256, 0.1061, 0.2451], ["C", "2i", 0.2517, 0.0719, 0.4464], ["C", "2i", 0.2607, 0.4655, 0.766], ["C", "2i", 0.2761, 0.8292, 0.9394], ["C", "2i", 0.3063, 0.4686, 0.2947], ["C", "2i", 0.3511, 0.819, 0.0599], ["C", "2i", 0.4399, 0.1846, 0.3064], ["C", "2i", 0.4352, 0.1486, 0.5085], ["C", "2i", 0.4547, 0.5101, 0.7757], ["C", "2i", 0.4714, 0.7941, 0.5616], ["H", "2i", 0.0166, 0.3822, 0.9171], ["H", "2i", 0.0319, 0.7686, 0.775], ["H", "2i", 0.0678, 0.1326, 0.7351], ["H", "2i", 0.0877, 0.0605, 0.8589], ["H", "2i", 0.1208, 0.9678, 0.7044], ["H", "2i", 0.0856, 0.4453, 0.3769], ["H", "2i", 0.187, 0.0871, 0.1412], ["H", "2i", 0.1794, 0.4961, 0.6926], ["H", "2i", 0.1793, 0.0254, 0.5001], ["H", "2i", 0.2087, 0.3475, 0.7289], ["H", "2i", 0.2416, 0.5162, 0.8631], ["H", "2i", 0.3067, 0.4801, 0.4899], ["H", "2i", 0.3084, 0.7388, 0.2078], ["H", "2i", 0.3588, 0.8922, 0.9025], ["H", "2i", 0.5145, 0.2283, 0.2524], ["H", "2i", 0.4937, 0.8378, 0.3903], ["O", "2i", 0.1556, 0.7037, 0.586], ["O", "2i", 0.162, 0.7298, 0.3727], ["N", "2i", 0.4914, 0.5207, 0.3295], ["S", "2i", 0.2391, 0.6909, 0.4818], ["S", "2i", 0.368, 0.3903, 0.0722], ["F", "2i", 0.4699, 0.1121, 0.869]], "relaxed_in": "r²SCAN+rVV10", "before_relaxation": {"source": "a measured one from the Crystallography Open Database", "space_group": "P-1", "cell": {"a": 8.133, "b": 10.931, "c": 11.349, "alpha": 111, "beta": 103.33, "gamma": 103.6}, "sites": [["C", "2i", 0.0172, 0.3238, 0.0883], ["C", "2i", 0.0373, 0.0359, 0.7513], ["C", "2i", 0.0616, 0.6728, 0.0324], ["C", "2i", 0.0905, 0.7542, 0.8667], ["C", "2i", 0.1629, 0.0492, 0.3135], ["C", "2i", 0.2118, 0.3993, 0.1647], ["C", "2i", 0.2297, 0.5097, 0.4106], ["C", "2i", 0.244, 0.7424, 0.1051], ["C", "2i", 0.2548, 0.1112, 0.2486], ["C", "2i", 0.2577, 0.0665, 0.4394], ["C", "2i", 0.2663, 0.4563, 0.7589], ["C", "2i", 0.2733, 0.8247, 0.9386], ["C", "2i", 0.3042, 0.4751, 0.2992], ["C", "2i", 0.3445, 0.8165, 0.0556], ["C", "2i", 0.4354, 0.1904, 0.3105], ["C", "2i", 0.439, 0.1457, 0.5017], ["C", "2i", 0.459, 0.5024, 0.7677], ["C", "2i", 0.4723, 0.7912, 0.5634], ["H", "2i", 0.0096, 0.3772, 0.935], ["H", "2i", 0.0394, 0.7592, 0.7871], ["H", "2i", 0.0586, 0.1238, 0.7462], ["H", "2i", 0.0776, 0.0526, 0.844], ["H", "2i", 0.1025, 0.9854, 0.7049], ["H", "2i", 0.1046, 0.4492, 0.3765], ["H", "2i", 0.1937, 0.0991, 0.1628], ["H", "2i", 0.1969, 0.485, 0.7002], ["H", "2i", 0.1984, 0.0241, 0.4832], ["H", "2i", 0.2193, 0.3563, 0.724], ["H", "2i", 0.2592, 0.498, 0.8469], ["H", "2i", 0.2954, 0.4902, 0.4807], ["H", "2i", 0.2965, 0.7389, 0.1853], ["H", "2i", 0.3456, 0.8763, 0.9079], ["H", "2i", 0.4955, 0.2318, 0.2664], ["H", "2i", 0.4988, 0.8434, 0.4133], ["O", "2i", 0.1613, 0.6994, 0.585], ["O", "2i", 0.1668, 0.7205, 0.375], ["N", "2i", 0.4896, 0.5299, 0.3362], ["S", "2i", 0.2421, 0.6875, 0.4827], ["S", "2i", 0.3653, 0.3964, 0.081], ["F", "2i", 0.4752, 0.1143, 0.8729]]}}, "values": {"formation_energy_eV_per_atom": -0.152, "energy_above_hull_meV_per_atom": 216, "cohesive_energy_eV_per_atom": 4.99, "band_gap_eV": 3.43, "gap_is_direct": false, "least_direct_gap_eV": 3.46, "density_g_per_cm3": 1.52, "volume_Å3_per_atom": 9.88, "magnetic_order": "none", "covalent_groups_of_non_metals_per_formula_unit": {"C18H16FNO2S2": 1}, "dimensions_of_bonding": 0, "is_polar": false, "nearest_neighbours_Å": {"C–H": 1.08, "C–N": 1.3, "C–F": 1.35, "C–C": 1.38, "O–S": 1.45, "C–S": 1.73}, "neighbours": {"C1 and C5": "3 C at 1.40 to 1.50 Å", "C2 and C11": "3 H at 1.09 Å and 1 C at 1.48 to 1.50 Å", "C3, C4, C8, C9, C10, C12, C15 and C16": "1 H at 1.08 to 1.09 Å and 2 C at 1.38 to 1.40 Å (C–C–C 118 to 121°)", "C6 and C18": "2 C at 1.38 to 1.46 Å (121 to 131° apart) and 1 S at 1.73 to 1.76 Å", "C7": "2 H at 1.09 and 1.10 Å (109° apart), 1 C at 1.48 Å and 1 S at 1.81 Å (C–C–S 113°)", "C13": "1 N at 1.37 Å and 2 C at 1.38 and 1.48 Å", "C14": "1 F at 1.35 Å and 2 C at 1.38 Å", "C17": "1 N at 1.30 Å, 1 C at 1.48 Å (N–C–C 123°) and 1 S at 1.73 Å", "H1, H2, H3, H4, H5, H6, H7, H8, H9, H10, H11, H12, H13, H14, H15 and H16": "1 C at 1.08 to 1.10 Å", "O1 and O2": "1 S at 1.45 Å", "N": "2 C at 1.30 and 1.37 Å (113° apart)", "S1": "2 O at 1.45 Å (119° apart) and 2 C at 1.76 and 1.81 Å", "S2": "2 C at 1.73 Å (91° apart)", "F": "1 C at 1.35 Å"}, "lowest_mixture_of_other_formulas": [{"formula": "C", "share_of_atoms": 0.4}, {"formula": "CH4", "space_group": "I-43m", "share_of_atoms": 0.25, "formation_energy_eV_per_atom": -0.258, "structure_is_from": "the Materials Project"}, {"formula": "H2O", "space_group": "R-3", "share_of_atoms": 0.15, "formation_energy_eV_per_atom": -1.067, "structure_is_from": "the Materials Project"}, {"formula": "NH4F", "space_group": "P-43m", "share_of_atoms": 0.15, "formation_energy_eV_per_atom": -0.962, "structure_is_from": "our own calculations"}, {"formula": "S", "share_of_atoms": 0.05}], "energy_above_that_mixture_meV_per_atom": 216}, "measured": ["Measured at an unlisted temperature: a = 8.133 Å, b = 10.931 Å, c = 11.349 Å, α = 111.00°, β = 103.33° and γ = 103.60° (Cohen et al., Green Chemistry, 2009; COD 7201477). The relaxed volume is 8.0% smaller. In the measured cell, the relaxed fractional coordinates put every atom but H within 0.13 Å of its measured place, and every H within 0.31 Å. A measured place of H is often rough, above all where it was found with X-rays, which hardly see H and put it too near the atom that it is bonded to."], "notes_on_the_results": {"notes": ["DFT reaches this structure both by itself and after a learned potential has taken the relaxation's first steps. No distortion of lower symmetry was looked for, except any that an order of spins or orbitals brings, so the crystal may be unstable against one.", "Its volume ends 8% smaller than in the measured structure from which it began. The calculation leaves out thermal and zero-point expansion.", "The strongest bonds, judged by their lengths, form separate C₁₈H₁₆O₂NS₂F groups, and the shortest contact between those is H–H at 1.97 Å. Between atoms other than H it is C–F at 3.17 Å.", "The NH₄F in the mixture lies 11 meV per atom below a measured form, which is in space group P6_3mc (COD 2107259).", "No moments survive from a start with parallel spins.", "The band gap is indirect, from the zone-boundary point k = (0.5, 0, −0.5) to the zone-boundary point k = (0.5, 0.5, −0.5). The least direct gap lies at the zone-boundary point k = (0.5, 0, −0.5). Here k is in the reciprocal axes of the conventional cell."]}, "run_times": {"relaxation_and_ground_state": ["The learned potential PET-MAD, first guess at the structure, which DFT may not use (80 atoms): 33 s on 4 vCPUs (Intel Xeon).", "r²SCAN+rVV10 single point, 2 runs (80 atoms, 12 k-points, spin-polarised): 15 to 25 s each on 16 vCPUs.", "r²SCAN+rVV10 relaxation, 5 runs (80 atoms): from 13 s (12 k-points, 2 steps) to 1.9 min (12 k-points, 16 steps) on 16 vCPUs (Intel Xeon), summing to 4.0 min.", "r²SCAN+rVV10 single point with band energies, 3 runs (80 atoms, 12 k-points): from 17 s (bands at 15 k-points) to 55 s (bands at 76 k-points) on 16 vCPUs (Intel Xeon), summing to 2.0 min.", "Together these used 1.8 vCPU-hours."]}}